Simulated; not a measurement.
{"formula": "Zr3Zn11", "space_group": "Immm", "property": "relaxed structure and formation energy", "method": {"name": "r²SCAN", "program": "dft", "known_error": "On alloys and other crystals with few anions or none in our tests, it missed measured formation enthalpies by 0.05 eV per atom and volumes by 1.5% on average. Its competing phases and elements may have used any of our builds. Put on one zero, their energies agreed within 0.13 meV per atom in nine of ten, but about one magnetic run in fifty ended in another state."}, "notes": ["A learned potential took the relaxation's first steps, and DFT finished it. No distortion of lower symmetry was looked for, except any that an order of spins or orbitals brings, so the crystal may be unstable against one.", "The hull is built from a list of measured and predicted phases of these elements, in the same method. Most of those were relaxed by a learned potential and then loosely by DFT, which in a few left the potential's cell as it was.", "In our tests the cohesive energies of 22 transition metals missed by 0.4 eV per atom on average, and a compound carries its elements' errors in proportion.", "The states at the Fermi level are averaged over about 0.1 eV.", "A label such as Zr1 counts that element's sites, in the structure's order.", "The formation energy is relative to ω-Zr (lower in r²SCAN than its usual form) and hcp Zn.", "Our list of phases has no other structure of this formula, so none was compared."], "structure": {"cell": {"a": 4.085, "b": 9.048, "c": 11.963}, "sites": [["Zr", "2a", 0, 0, 0], ["Zr", "4i", 0, 0, 0.2956], ["Zn", "2d", 0.5, 0, 0.5], ["Zn", "4h", 0, 0.1847, 0.5], ["Zn", "8l", 0, 0.2804, 0.1413], ["Zn", "8l", 0, 0.3674, 0.3451]], "relaxed_in": "r²SCAN", "before_relaxation": {"source": "a calculated one from the Alexandria database", "space_group": "Immm", "cell": {"a": 4.158, "b": 9.148, "c": 12.014}, "sites": [["Zr", "2a", 0, 0, 0], ["Zr", "4i", 0, 0, 0.2928], ["Zn", "2d", 0.5, 0, 0.5], ["Zn", "4h", 0, 0.1794, 0.5], ["Zn", "8l", 0, 0.2806, 0.1418], ["Zn", "8l", 0, 0.3673, 0.3472]]}}, "values": {"formation_energy_eV_per_atom": -0.281, "energy_above_hull_meV_per_atom": 14, "cohesive_energy_eV_per_atom": 2.66, "band_gap_eV": 0.0, "states_at_fermi_level_per_eV_per_atom": 0.47, "unenhanced_sommerfeld_coefficient_mJ_per_K2_per_mol_of_atoms": 1.12, "density_g_per_cm3": 7.46, "volume_Å3_per_atom": 15.79, "magnetic_order": "none", "dimensions_of_bonding": 3, "is_polar": false, "nearest_neighbours_Å": {"Zn–Zn": 2.4, "Zr–Zn": 2.91}, "neighbours": {"Zr1": "12 Zn (8 at 3.01 and 4 at 3.05 Å) and 2 Zr at 3.54 Å [4 more Zn at 3.51 Å]", "Zr2": "16 Zn at 2.91 to 3.38 Å and 1 Zr at 3.54 Å", "Zn1": "8 Zn (4 at 2.61 and 4 at 2.64 Å) and 4 Zr at 3.19 Å", "Zn2": "8 Zn (2 at 2.48, 2 at 2.64 and 4 at 2.67 Å) and 2 Zr at 2.96 Å", "Zn3": "6 Zn at 2.45 to 2.67 Å and 4 Zr (2 at 2.95, 1 at 3.05 and 1 at 3.14 Å)", "Zn4": "5 Zn at 2.40 to 2.56 Å and 4 Zr (2 at 2.91 and 2 at 3.01 Å)"}, "lowest_mixture_of_other_formulas": [{"formula": "ZrZn4", "space_group": "Fm-3m", "share_of_atoms": 0.714, "formation_energy_eV_per_atom": -0.284, "structure_is_by_analogy": true}, {"formula": "ZrZn3", "space_group": "P6_3/mmc", "share_of_atoms": 0.286, "formation_energy_eV_per_atom": -0.322, "structure_is_from": "the Materials Project"}], "energy_above_that_mixture_meV_per_atom": 14}, "notes_on_the_results": {"notes": ["The relaxed crystal is itself among the listed phases, one from Alexandria.", "No lower state came from starting with parallel or opposed spins. The first, coarse run had moments, which died in the relaxation."]}, "run_times": {"relaxation_and_ground_state": ["The learned potential PET-MAD, first guess at the structure, which DFT may not use (14 atoms): 12 s on 4 vCPUs (AMD EPYC).", "r²SCAN single point, 8 runs (14 atoms): from 8 s (135 k-points, light settings) to 33 s (135 k-points, spin-polarised, light settings) on 4 vCPUs (AMD EPYC), summing to 2.6 min.", "r²SCAN single point, 4 runs: from 11 s (14 atoms, 432 k-points) to 41 s (28 atoms, 96 k-points, spin-polarised, light settings) on 16 vCPUs (AMD EPYC), summing to 99 s.", "r²SCAN relaxation, 2 runs (14 atoms, 160 k-points, spin-polarised, 6 steps): 22 to 25 s each on 16 vCPUs (AMD EPYC).", "r²SCAN single point with band energies (14 atoms, 288 k-points, bands at 193 k-points): 18 s on 16 vCPUs (AMD EPYC).", "Together these used 55 vCPU-minutes."]}}